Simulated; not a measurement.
{"formula": "LiZnN", "space_group": "F-43m", "property": "Seebeck coefficient against doping and temperature", "of": {"carriers": "holes"}, "method": {"name": "Boltzmann equation at a constant relaxation time, on HSE06's bands with spin–orbit coupling, as our own script fitted them to its levels and r²SCAN's", "program": "The DFT code and BoltzTraP2 26.3.1", "known_error": "In our only tests with gaps over 1 eV in r²SCAN, on three oxides and TiCoSb, whose gaps reach 2.2 eV, it fell short of all 14 measured coefficients, typically by a third."}, "notes": ["BoltzTraP2 interpolated the bands from 139 k-points that symmetry leaves distinct, and misses further points near the edges by about 2 meV.", "Each mass is that of one parabolic band with as many holes and the same conductivity or Seebeck coefficient.", "While one sign of carrier conducts, the coefficient depends on how the relaxation time changes with energy, and not on its length. The second set of values has scattering in proportion to the density of states, which in doped crystals missed measurements by more, nearly always falling short, and sometimes had the wrong sign.", "Doping only moves the Fermi level in the static crystal's bands, which is crude at 10²¹ per cm³. Phonon drag and polarons are left out, and whether the crystal can be so doped or so heated isn't calculated."], "caution": "Some of these results are doubtful; see the notes after them.", "structure": {"cell": {"a": 4.863}, "sites": [["Li", "4a", 0, 0, 0], ["Zn", "4b", 0.5, 0.5, 0.5], ["N", "4c", 0.25, 0.25, 0.25]], "relaxed_in": "r²SCAN", "starting_structure": "a measured one from the Crystallography Open Database"}, "values": {"net_doping_per_cm3": [1e+18, 1e+19, 1e+20, 1e+21], "seebeck_coefficient_microvolt_per_K": {"300 K": [610, 412, 220, 71], "600 K": [698, 500, 304, 128], "900 K": [750, 552, 355, 170]}, "seebeck_coefficient_with_scattering_by_density_of_states_microvolt_per_K": {"300 K": [554, 358, 176, 48], "600 K": [650, 452, 258, 93], "900 K": [702, 504, 308, 129]}, "conductivity_over_relaxation_time_1e18_per_ohm_m_s": {"300 K": [0.034, 0.34, 3.4, 33], "600 K": [0.033, 0.33, 3.3, 32], "900 K": [0.032, 0.32, 3.2, 31]}, "fermi_level_below_the_valence_band_top_eV": {"300 K": [-0.11, -0.05, 0.02, 0.15], "600 K": [-0.29, -0.17, -0.04, 0.13], "900 K": [-0.48, -0.3, -0.12, 0.11]}, "conductivity_mass_in_electron_masses": {"300 K": [0.83, 0.83, 0.83, 0.86], "600 K": [0.85, 0.85, 0.85, 0.88], "900 K": [0.87, 0.87, 0.88, 0.9]}, "seebeck_mass_in_electron_masses": {"300 K": [2.5, 2.5, 2.5, 2.4], "600 K": [2.4, 2.4, 2.4, 2.4], "900 K": [2.4, 2.4, 2.4, 2.4]}, "highest_power_factor_over_relaxation_time_1e10_W_per_m_K2_s": {"300 K": 19, "600 K": 52, "900 K": 90}, "doping_at_that_power_factor_per_cm3": {"300 K": 3e+20, "600 K": 9e+20, "900 K": 1e+21}, "seebeck_coefficient_at_that_power_factor_microvolt_per_K": {"300 K": 135, "600 K": 138, "900 K": 170}, "gap_of_these_bands_eV": 1.9}, "ground_state": {"method": "r²SCAN", "program": "dft", "energy_above_hull_meV_per_atom": 0, "magnetic_order": "none"}, "notes_on_the_results": {"notes": ["The bands are r²SCAN's, corrected by a fit to HSE06's own levels at 64 k-points. Near the edges the fit misses a point that is left out of it by about 2 meV, on average.", "The bands have a gap of 1.90 eV, against a gap of 1.04 eV in r²SCAN with spin–orbit coupling.", "Within 0.3 eV of their top, the valence bands have maxima at Γ (one valley, shared by 3 bands).", "The highest power factor is sought among the dopings of 10¹⁷ to 10²¹ per cm³ that give the coefficient the carriers' own sign, and leave the Fermi level within 0.5 eV of the gap. At 900 K it is still rising at one of those limits.", "The remaining notes are on the crystal's structure and ground state.", "Learned potentials relaxed some other structures of this formula and put them higher, and DFT didn't calculate them, so one may still be lower.", "At its size, the gap in r²SCAN is typically 20 to 40% too narrow, by our tests, and can be under half the real one."]}, "run_times": {"this_property": ["r²SCAN+SOC single point with band energies, 6 runs (3 atoms, 7×7×7 k-mesh): from 5 s (bands at 4 k-points) to 10 s (bands at 56 k-points) on 4 vCPUs (AMD EPYC), summing to 42 s.", "Gaussian-process model of a hybrid's correction to the bands, 3 runs: 1 to 2 s each on 4 vCPUs (AMD EPYC), summing to 4 s.", "HSE06+SOC single point with band energies, 2 runs (3 atoms, 6×6×6 k-mesh, light settings): 14 s (bands at 20 k-points) and 19 s (bands at 28 k-points) on 16 vCPUs (AMD EPYC).", "BoltzTraP2, band interpolation and Boltzmann transport (3 atoms, 8 bands, 139 irreducible k-points): 30 s on 4 vCPUs (AMD EPYC).", "BoltzTraP2, band interpolation and search for valleys (3 atoms, 8 bands, 139 irreducible k-points): 38 s on 4 vCPUs (AMD EPYC).", "Together these used 16 vCPU-minutes."]}}